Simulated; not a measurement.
{"formula": "BaP4Te2", "space_group": "Pnma", "property": "band gap's change with temperature", "method": {"name": "the non-adiabatic theory of Allen, Heine and Cardona, with r²SCAN's electrons and harmonic phonons from displaced atoms in a supercell, and a learned potential's thermal expansion", "program": "VASP 6.6.1, with our DFT code for the Born charges, the electronic permittivity and the expansion's effect on the gap; UPET 0.3.1 for the learned potentials; phonopy 4.13.0 to test the phonons; and our own scripts for the force constants, the longest polar waves, Fröhlich's estimate and the expansion", "known_error": "In our tests on tetrahedral group IV, III–V and II–VI semiconductors, 12 slopes near 300 K were typically 12% off measurement, mostly too gentle, and 15 zero-point shifts 40% off (most against the values in Miglio et al., arXiv:2011.12765), mostly too large in size, but other crystals may err far more: in LiH the method missed nearly all of the gap's measured fall from 0 to 300 K."}, "notes": ["Each shift, and each change of the cell, is from the static crystal, whose atoms are at rest. A band edge's shift is positive upward in energy. The edges' wave vectors are the ground state's, and a real or warm crystal may order its valleys otherwise. Excitons, spin–orbit coupling and the phonons' anharmonicity are left out.", "The thermal expansion is by the quasi-harmonic approximation to first order, in the learned potential PET-OMAD, on a structure that the potential relaxed and DFT didn't. Its strains are put on the cell that is given, and DFT gives their effect on the gap.", "Such potentials' expansions are typically 10 to 20% off measurement, and sometimes far more, and they often err on which axis expands more.", "The phonons were calculated in one supercell, of 112 atoms and with one wave vector for its electrons, and interpolated to a mesh of 6×12×10, with a correction for longer polar waves.", "With Te, spin–orbit coupling can change an edge and its shift.", "The vibrations are calculated without rVV10, in the cell that was relaxed with it.", "Fröhlich's binding, αħω, is what the field of the polar phonons alone would give a carrier at its band edge, and is only for comparison. Its mass is the square of the mean of √m over directions and over the edge's bands, a polar phonon's energy from the edge.", "A band edge's k is in the reciprocal vectors of the cell that is given.", "The gap at 300 K is the ground state's gap without spin–orbit coupling plus the shift, so it has that gap's error.", "The remaining notes are on the crystal's structure and ground state.", "The gap in r²SCAN+rVV10 is typically 20 to 30% too narrow, by our tests."], "caution": "Some of these results are doubtful; see the notes after them.", "values": {"slope_at_300_K_meV_per_K": -0.29, "zero_point_shift_meV": -68, "shift_at_300_K_meV": -119, "change_from_0_to_300_K_meV": -51, "band_gap_at_300_K_in_r²SCAN+rVV10_eV": 1.19, "by_vibrations_at_a_fixed_lattice": {"slope_at_300_K_meV_per_K": -0.53, "zero_point_shift_meV": -81, "shift_at_300_K_meV": -199}, "by_thermal_expansion": {"slope_at_300_K_meV_per_K": 0.25, "zero_point_shift_meV": 13, "shift_at_300_K_meV": 80}, "valence_edge_at_a_fixed_lattice": {"at": "a point near k = (0, 0.06, 0.21)", "slope_at_300_K_meV_per_K": 0.23, "zero_point_shift_meV": 31, "shift_at_300_K_meV": 84}, "conduction_edge_at_a_fixed_lattice": {"at": "Γ", "slope_at_300_K_meV_per_K": -0.3, "zero_point_shift_meV": -50, "shift_at_300_K_meV": -115}, "frohlich_coupling": {"hole": 0.96, "electron": 0.86}, "frohlich_binding_meV": {"hole": 12, "electron": 11}, "frohlich_mass_m_e": {"hole": 0.76, "electron": 0.58}, "mean_electronic_permittivity": 9.9, "mean_static_permittivity": 14.9, "mean_polar_phonon_meV": 13, "mean_phonon_meV": 26, "rms_displacement_along_one_axis_pm": {"P": {"0 K": 5.0, "300 K": 10.0}, "Te": {"0 K": 4.3, "300 K": 11.8}, "Ba": {"0 K": 4.4, "300 K": 12.2}}, "volume_change_in_a_learned_potential_percent": {"0 K": 0.44, "300 K": 1.79}, "axes_change_at_300_K_in_a_learned_potential_percent": {"a": 0.32, "b": 0.21, "c": 1.25}}, "structure": {"cell": {"a": 16.564, "b": 6.498, "c": 7.095}, "sites": [["Ba", "4c", 0.1621, 0.25, 0.1003], ["P", "4c", 0.0967, 0.25, 0.6659], ["P", "4c", 0.3785, 0.25, 0.1206], ["P", "8d", 0.0651, 0.0063, 0.4619], ["Te", "4c", 0.2473, 0.25, 0.5952], ["Te", "4c", 0.4373, 0.25, 0.4404]], "relaxed_in": "r²SCAN+rVV10", "starting_structure": "a measured one from the Crystallography Open Database"}, "ground_state": {"method": "r²SCAN+rVV10", "program": "our DFT code", "energy_above_hull_meV_per_atom": 0, "band_gap_eV": 1.3, "band_gap_with_spin_orbit_eV": 1.26, "magnetic_order": "none"}, "notes_on_the_results": {"notes": ["A second learned potential, PET-MAD, gives its own expansion, likewise of a structure that it relaxed, which moves the gap by +7 meV at 0 K and +45 meV at 300 K, with a slope of +0.140 meV/K.", "Halving that mesh moves the shifts at 0 and 300 K by 14 and 0 meV, and the slope by 0.06 meV/K.", "The valence edge's shift was taken 0.06 Å⁻¹ from it, at the nearest point that the sums' meshes hold, which makes it less sure.", "In VASP's runs for the vibrations, the gap between the wave vectors of the ground state's edges is 1.34 eV before any shift."]}, "run_times": {"this_property": ["Our DFT code, r²SCAN single point (28 atoms, 32 k-points): 28 s on 4 vCPUs (AMD EPYC).", "Our DFT code, r²SCAN DFPT permittivity and Born charges with their ground state (28 atoms, 32 k-points, further k-points of its own for the field's response): 3.5 min on 16 vCPUs (AMD EPYC).", "The learned potential PET-OMAD, relaxation, and quasi-harmonic phonons in supercells (28-atom unit cell): 8.7 min on 4 vCPUs (AMD EPYC).", "Our DFT code, r²SCAN+rVV10 single point, 7 runs (28 atoms, 60 k-points): 11 to 15 s each on 16 vCPUs, summing to 96 s.", "Our DFT code, r²SCAN+rVV10 single point with band energies, 7 runs (28 atoms, bands at 27 k-points): from 16 s to 25 s (both of those: 18 k-points) on 16 vCPUs (AMD EPYC), summing to 2.1 min.", "The learned potential PET-MAD, relaxation, and quasi-harmonic phonons in supercells (28-atom unit cell): 12 min on 4 vCPUs (Intel Xeon)."]}}